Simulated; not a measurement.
{"formula": "C8H8O4Zn", "space_group": "P-1", "property": "orbital make-up of the electronic states", "method": {"name": "r²SCAN+rVV10, with Löwdin's projections of the states", "program": "our DFT code", "known_error": "In our tests on 61 crystals, our DFT code and VASP agreed within 0.05 eV on a centre and 1 point on a share nine times in ten, but another choice of orbitals often changes a share by 10 to 60% of itself, and typically moves a centre by 0.1 eV, or by 0.3 for an early metal's d and 0.7 for a metal's p."}, "notes": ["Our DFT code projects the states on free atoms' orbitals, made orthogonal by Löwdin's method, and our own script averages over energy, so counts and shares are approximate.", "A shell's centre is the mean energy of the middle 80% of its filled states, over all its element's atoms, and its marks are the means around their 10% and 90% points. Its count includes its share of the bonds, so a formally empty shell has one too.", "What a shell has below the lowest energy that is counted, as in the 2s bands of N, O and F, is left out, so its count can be short.", "In our tests against measurement (in arXiv:1505.05245 and arXiv:2007.11150), r²SCAN put the d states of Zn and Cd 1.6 to 3.2 eV too high.", "Energies are from the valence-band top, and states are counted down to −12 eV, or −17 for Zn 3d. A shell may have gaps between its marks, so its centre is a mean and needn't be a level. Weight in a distant band can pull a mark far out, and the centre too.", "The shares of the highest filled and the lowest empty state are means over any states that are degenerate with them. Those within 0.3 eV can differ, since a flatter band nearby can outweigh that state.", "The rest of the states lies in shells that aren't named, such as most elements' outer s, or in no orbital, as between the atoms. Most metals' empty p shells aren't projected on, so their neighbours' counts and shares take in part of that weight.", "The remaining notes are on the crystal's structure and ground state.", "The gap in r²SCAN+rVV10 is typically 20 to 30% too narrow, by our tests."], "structure": {"cell": {"a": 4.835, "b": 6.562, "c": 12.778, "alpha": 98.78, "beta": 101, "gamma": 94}, "sites": [["Zn", "2i", 0.2371, 0.3123, 0.4198], ["H", "2i", 0.0391, 0.103, 0.6959], ["H", "2i", 0.0447, 0.8905, 0.8324], ["H", "2i", 0.1097, 0.1598, 0.9972], ["H", "2i", 0.1678, 0.5103, 0.7668], ["H", "2i", 0.1996, 0.5136, 0.9742], ["H", "2i", 0.4127, 0.9384, 0.8785], ["H", "2i", 0.3402, 0.7543, 0.2013], ["H", "2i", 0.5084, 0.5789, 0.8474], ["C", "2i", 0.184, 0.1924, 0.9257], ["C", "2i", 0.2234, 0.0101, 0.8455], ["C", "2i", 0.2341, 0.3887, 0.9132], ["C", "2i", 0.2489, 0.0736, 0.7364], ["C", "2i", 0.3395, 0.4512, 0.8192], ["C", "2i", 0.3469, 0.8969, 0.6665], ["C", "2i", 0.4516, 0.27, 0.7541], ["C", "2i", 0.4895, 0.3348, 0.6489], ["O", "2i", 0.1786, 0.7427, 0.6155], ["O", "2i", 0.2954, 0.2711, 0.567], ["O", "2i", 0.2929, 0.5448, 0.3482], ["O", "2i", 0.3914, 0.0918, 0.3346]], "relaxed_in": "r²SCAN+rVV10", "starting_structure": "a measured one from the Crystallography Open Database"}, "values": {"filled_shells": {"Zn 3d": {"electrons_per_atom": 9.9, "centre_eV": -4.41, "lower_mark_eV": -6.2, "upper_mark_eV": -2.8}, "H 1s": {"electrons_per_atom": 0.7, "centre_eV": -4.79, "lower_mark_eV": -9.4, "upper_mark_eV": -1.7}, "C 2p": {"electrons_per_atom": 2.7, "centre_eV": -4.59, "lower_mark_eV": -8.8, "upper_mark_eV": -1.0}, "O 2p": {"electrons_per_atom": 4.8, "centre_eV": -3.56, "lower_mark_eV": -7.9, "upper_mark_eV": -0.8}}, "shares_within_0.3_eV_of_the_valence_band_top_percent": {"C 2p": 83, "H 1s": 13, "O 2p": 4, "the rest": 1}, "shares_within_0.3_eV_of_the_conduction_band_bottom_percent": {"C 2p": 71, "H 1s": 13, "O 2p": 2, "the rest": 14}, "shares_of_the_highest_filled_state_percent": {"C 2p": 85, "H 1s": 12, "O 2p": 2, "the rest": 1}, "shares_of_the_lowest_empty_state_percent": {"C 2p": 68, "H 1s": 14, "O 2p": 2, "the rest": 16}}, "ground_state": {"method": "r²SCAN+rVV10", "program": "our DFT code", "energy_above_hull_meV_per_atom": 151, "magnetic_order": "none"}, "notes_on_the_results": {"notes": ["The remaining notes are on the crystal's structure and ground state.", "Its volume ends 7% smaller than in the measured structure from which it began. The calculation leaves out thermal and zero-point expansion."]}, "run_times": {"this_property": ["Our DFT code, r²SCAN+rVV10 single point with density of states (42 atoms, 72 k-points, 540-point k-mesh for the density of states): 76 s on 16 vCPUs (AMD EPYC)."]}}